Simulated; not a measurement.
{"formula": "ScMnPt2", "space_group": "Pmmm", "property": "electric field gradients and quadrupole couplings", "method": {"name": "r²SCAN", "program": "dft", "known_error": "These runs use the DFT code's usual PAW data, as the ground state did."}, "notes": ["The gradients are for atoms at rest. Vzz is the tensor's principal value of largest size. A coupling is the size of eQVzz/h, for the isotope's tabulated quadrupole moment Q (Stone, IAEA, INDC(NDS)-0833, 2021).", "Spin–orbit coupling is left out, which can move the gradients at and beside Pt. In our tests it moved some heavy elements' by next to nothing, and Bi's in Bi₂Se₃ by over half.", "We haven't compared a gradient at Pt with measurement, so the known error doesn't cover it.", "The gradients are those of the magnetic state, whose order, uneven filling of the orbitals or slight distortion can give a site a gradient or an asymmetry that the structure's symmetry forbids. Where it makes a site's atoms differ, the largest is given. An NQR line leaves out the hyperfine field of that order, which would split it.", "The remaining notes are on the crystal's structure and ground state.", "r²SCAN can give a metal moments that are too large, or that the real one lacks, and can choose the wrong order."], "caution": "Some of these results are doubtful; see the notes after them.", "values": {"sites": {"Sc": {"Vzz_1e21_V_per_m2": 1.14, "asymmetry": 0.99, "isotope": "45Sc", "quadrupole_coupling_size_MHz": 6.08, "highest_NQR_line_MHz": 1.17}, "Mn": {"Vzz_1e21_V_per_m2": 1.62, "asymmetry": 0.53, "isotope": "55Mn", "quadrupole_coupling_size_MHz": 12.9, "highest_NQR_line_MHz": 3.69}, "Pt": {"Vzz_1e21_V_per_m2": -11.9, "asymmetry": 0.13, "Vzz_axis": "along c (towards a neighbouring Pt)"}}}, "structure": {"cell": {"a": 3.211, "b": 3.455, "c": 5.87}, "sites": [["Sc", "1a", 0, 0, 0], ["Mn", "1c", 0, 0, 0.5], ["Pt", "2t", 0.5, 0.5, 0.2594]], "relaxed_in": "r²SCAN", "starting_structure": "a calculated one from the Alexandria database"}, "ground_state": {"method": "r²SCAN", "program": "dft", "energy_above_hull_meV_per_atom": 26, "magnetic_order": "antiferromagnetic"}, "notes_on_the_results": {"notes": ["By Löwdin's projections in the DFT code, Pt's d orbitals hold 9.09 electrons, and dxy + dx²−y² − (dxz + dyz)/2 − dz² is +0.08, with z along the axis of Vzz. These counts move charge from anions to cations, so they compare only between sites with like neighbours, and to about 0.03 electron. A positive imbalance makes Vzz more positive, but uneven p orbitals, which aren't counted, often outweigh it.", "The gradient at Pt is what is left of large parts that cancel.", "At Sc and Mn, a coarser mesh of k-points may change the gradient by up to a quarter, or by 0.04 × 10²¹ V/m² where it is small.", "Where the asymmetry is near 1, Vzz's sign and axis say little.", "The remaining notes are on the crystal's structure and ground state.", "The crystal's relaxation began in space group P4/mmm with 4 atoms in the primitive cell, and didn't keep that symmetry.", "The crystal lies 26 meV per atom above another structure of this formula, one from OQMD in space group P4/mmm.", "Against the structure on which the magnetic orders were first compared, the lowest one's relaxation strains the crystal by up to 3.8%."]}, "run_times": {"this_property": ["r²SCAN single point with electric field gradients (8 atoms, 3,060 k-points, spin-polarised): 73 s on 16 vCPUs (Intel Xeon).", "r²SCAN single point with electric field gradients on a coarser k-mesh as a check (8 atoms, 1,456 k-points, spin-polarised): 66 s on 16 vCPUs (Intel Xeon).", "r²SCAN single point (8 atoms, 1,568 k-points, spin-polarised): 55 s on 16 vCPUs (Intel Xeon).", "Together these used 52 vCPU-minutes."]}}